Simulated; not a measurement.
{"formula": "FrRb2Ga9", "space_group": "I-4m2", "property": "spin–orbit splittings at the band edges", "method": {"name": "r²SCAN with spin–orbit coupling", "program": "dft", "known_error": "In our tests on 11 semiconductors with no atom heavier than tellurium, r²SCAN's split-off energies were typically 5% under the measured ones (in Carrier and Wei, arXiv:cond-mat/0403409), while its gaps are usually too narrow, and its spin splittings have had only one test against measurement (Sakano et al., arXiv:1205.3005)."}, "notes": ["The bands, and so the gap, were made self-consistent with spin–orbit coupling, with no atom moved.", "Coordinates of k are in the reciprocal axes of the conventional cell.", "The remaining notes are on the crystal's structure and ground state.", "Nearly all the compounds of Fr from which the hull is built are copies of like elements' compounds, so a missing competing phase is likelier than usual."], "caution": "The crystal's structure or ground state is in some doubt; see the notes after the results.", "values": {"r²SCAN_gap_without_the_coupling_eV": 0.36, "r²SCAN_gap_with_the_coupling_eV": 0.35, "valence_top_at": "near k = (0.39, 0.09, 1)", "conduction_bottom_at": "near k = (0.5, 0.5, 0.01)", "valence_spin_splitting_meV": 24, "conduction_spin_splitting_meV": 1, "conduction_spin_splitting_coefficient_α_eV_Å": 0.09}, "structure": {"cell": {"a": 6.322, "c": 15.276}, "sites": [["Fr", "2a", 0, 0, 0], ["Rb", "4f", 0, 0.5, 0.1293], ["Ga", "2b", 0, 0, 0.5], ["Ga", "8i", 0.2076, 0, 0.2255], ["Ga", "8i", 0.3062, 0, 0.3896]], "relaxed_in": "r²SCAN", "starting_structure": "a guess, made by putting other elements into another crystal's structure, with its cell estimated from like compounds, by learned potentials and a fit to DFT's volumes"}, "ground_state": {"method": "r²SCAN", "program": "dft", "energy_above_hull_meV_per_atom": 6, "magnetic_order": "none"}, "notes_on_the_results": {"notes": ["Without the coupling, neither edge is a threefold level that lies clear of the other bands, so no split-off energy is given.", "Spins at the valence edge: the band's two branches lie 24 meV apart. The edge is a valley away from the k-points at which time reversal makes them meet, so it has no linear coefficient. Of such points the band comes nearest to the edge at the zone-boundary point k = (0.5, 0, 0.5), 343 meV lower, near which its branches part by 2αk, with α of 0.09 eV Å roughly along [1 0 0], 0.07 along [0 1 0], and next to nothing at right angles to both.", "Spins at the conduction edge: the band's two branches lie within 1 meV of each other. Near the zone-boundary point k = (0.5, 0.5, 0) they part by 2αk, with a linear coefficient α of 0.09 eV Å along [0 0 1] and under 0.05 across it. The spins point towards the point or away from it, in a radial pattern, one way where k lies along [1 −1 0] and the other way where it lies across that. Their component along any one axis makes up at most 82% of their squared length, with each direction of k weighted by its splitting squared. Rashba's pattern makes up 0% of the spins' squared length, with the same weights.", "The remaining notes are on the crystal's structure and ground state.", "In r²SCAN, a gap as narrow as this crystal's is often half the real one, or less."]}, "run_times": {"this_property": ["r²SCAN+SOC single point with band energies (12 atoms, 75 k-points, with a search for the band edges over many further k-points): 6.2 min on 16 vCPUs (Intel Xeon)."]}}